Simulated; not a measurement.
{"material": "Sr(111) on TaB(111) (CrB structure)", "family": "metal films on borides", "design": {"metal": "Sr(111)", "substrate": "TaB(111)"}, "interface": "Sr(111) on TaB(111) (CrB structure)", "metal_structure": "fcc", "model": "A clean film on a clean face, at 0 K. It is strained to a common cell with at least six of its atoms to a layer, and never to a smaller one or a multiple of that, even where the two lattices match, so it usually meets the face at many different sites. The work of adhesion is the work to part them, or twice the metal's surface energy if that is less. The contact angle follows from it by the Young–Dupré equation.", "method": "r²SCAN+rVV10 with PAW at 450 eV, in the DFT code. The learned potential PET-MAD searched for the face's reconstruction and the film's placing, and DFT relaxed the lowest that it found, with the ceramic's lower half held and the film's outer layers rigid. There is no dipole correction. Each material's crystal and surface energy, and an insulator's band edges, were calculated once beforehand, and aren't among this design's timed runs.", "check_against_measurements": {"summary": "The work of adhesion was compared with published wetting, mostly read at second hand (Samsonov 1973, Passerone 2006 and 2007, and others). Nearly all is of liquid drops, whose works were divided by 0.78, the median ratio of the liquids' measured tensions to the calculated surface energies. On 18 pairs, changes were 1.21 J/m² off, against 1.36 for predicting none. All 18 were calculated to wet fully, though 13 were measured at over 90°, perhaps on oxidised faces. Each value is then twice the metal's surface energy, whatever the substrate. With one disputed pair, Cu on TiB₂, the method is no better than predicting no change. The height is unchecked. Those pairs are all on TiB₂, ZrB₂ and HfB₂, so the other borides are unchecked, as are films of Sb, Bi and compounds.", "properties": {"work of adhesion": {"bar": "missed, with an error in a change of 1.21 J/m² where at most 0.45 was allowed, and 55% of signs right where 80% were needed", "least_change_taken_as_resolved": "1.3 J/m²"}}}, "work_of_adhesion_J_per_m2": 0.86, "work_to_part_J_per_m2": 2.08, "work_to_part_before_sides_relax_J_per_m2": 2.18, "work_to_part_by_PET_MAD_J_per_m2": 1.93, "given_back_as_sides_relax_J_per_m2": {"film": 0.07, "ceramic": 0.03}, "contact_angle_degrees": 0, "metal_surface_energy_J_per_m2": 0.43, "ceramic_surface_energy_mean_of_both_faces_J_per_m2": 3.65, "first_layer_above_highest_ceramic_atom_angstrom": 2.45, "first_layer_to_nearest_ceramic_atom": {"Sr–B": {"least_angstrom": 2.68, "mean_angstrom": 2.91, "film_atoms": 8, "film_atoms_near_the_least": 6, "near_means_within_angstrom": 0.35}, "Sr–Ta": {"least_angstrom": 3.27, "mean_angstrom": 3.44, "film_atoms": 8, "film_atoms_near_the_least": 7, "near_means_within_angstrom": 0.35}}, "in_the_top_angstrom_of_a_cell_of_the_bare_face": "2 B and 2 Ta", "area_angstrom2": 122.1, "film_principal_strains": [-0.0114, -0.0312], "angle_as_laid_between_film_shortest_in_plane_bond_and_face_shortest_repeat_degrees": 7.7, "k_mesh": [4, 2, 1], "crystals": ["TaB is indexed in Cmcm, with a = 3.272 Å, b = 8.666 Å, c = 3.150 Å, as DFT relaxed it. It started from the Crystallography Open Database's entry 2310099, which PET-MAD relaxed first."], "structure_relaxed_by_PET_MAD": {"cell_angstrom": [[-5.788, -4.393, 0.0], [10.428, -13.178, 0.0], [0.0, 0.0, 31.507]], "elements": ["B", "B", "B", "B", "B", "B", "Ta", "Ta", "Ta", "Ta", "Ta", "Ta", "Ta", "Ta", "Ta", "Ta", "Ta", "Ta", "B", "B", "B", "B", "B", "B", "B", "B", "B", "B", "B", "B", "Ta", "Ta", "Ta", "Ta", "Ta", "Ta", "Ta", "Ta", "Ta", "Ta", "Ta", "Ta", "B", "B", "B", "B", "B", "B", "B", "B", "B", "B", "B", "B", "Ta", "Ta", "Ta", "Ta", "Ta", "Ta", "Ta", "Ta", "Ta", "Ta", "Ta", "Ta", "B", "B", "B", "B", "B", "B", "B", "B", "B", "B", "B", "B", "Ta", "Ta", "Ta", "Ta", "Ta", "Ta", "Ta", "Ta", "Ta", "Ta", "Ta", "Ta", "B", "B", "B", "B", "B", "B", "Sr", "Sr", "Sr", "Sr", "Sr", "Sr", "Sr", "Sr", "Sr", "Sr", "Sr", "Sr", "Sr", "Sr", "Sr", "Sr", "Sr", "Sr", "Sr", "Sr", "Sr", "Sr", "Sr", "Sr", "Sr", "Sr", "Sr", "Sr", "Sr", "Sr", "Sr", "Sr"], "positions_angstrom": [[2.383, -9.247, 5.5], [3.539, -4.854, 5.5], [-1.093, -4.854, 5.5], [0.063, -0.462, 5.5], [5.859, -13.64, 5.5], [7.015, -9.247, 5.5], [5.811, -11.3, 5.654], [1.18, -11.3, 5.654], [2.335, -6.908, 5.654], [-2.296, -6.908, 5.654], [-1.14, -2.515, 5.654], [4.655, -15.693, 5.654], [3.514, -13.025, 6.122], [4.67, -8.632, 6.122], [0.038, -8.632, 6.122], [1.194, -4.24, 6.122], [-3.438, -4.24, 6.122], [8.146, -13.025, 6.122], [3.42, -10.647, 6.036], [4.576, -6.254, 6.036], [-0.056, -6.254, 6.036], [1.1, -1.862, 6.036], [6.896, -15.04, 6.036], [8.052, -10.647, 6.036], [2.406, -11.541, 7.627], [3.562, -7.149, 7.627], [-1.07, -7.149, 7.627], [0.086, -2.756, 7.627], [5.882, -15.934, 7.627], [7.038, -11.541, 7.627], [2.301, -9.162, 7.821], [3.457, -4.769, 7.821], [-1.175, -4.769, 7.821], [-0.019, -0.377, 7.821], [5.777, -13.555, 7.821], [6.933, -9.162, 7.821], [4.656, -10.916, 8.265], [0.024, -10.916, 8.265], [1.18, -6.524, 8.265], [-3.451, -6.524, 8.265], [-2.296, -2.131, 8.265], [3.5, -15.309, 8.265], [3.386, -12.93, 8.452], [4.542, -8.538, 8.452], [-0.09, -8.538, 8.452], [1.066, -4.145, 8.452], [-3.566, -4.145, 8.452], [8.018, -12.93, 8.452], [3.566, -9.427, 9.844], [-1.067, -9.422, 9.844], [0.091, -5.03, 9.849], [-4.538, -5.03, 9.853], [7.046, -13.816, 9.862], [2.413, -13.818, 9.858], [2.303, -11.441, 10.034], [3.458, -7.046, 10.028], [-1.17, -7.046, 10.027], [-0.012, -2.654, 10.029], [5.782, -15.832, 10.037], [6.936, -11.44, 10.042], [4.66, -13.189, 10.455], [5.81, -8.796, 10.469], [1.177, -8.798, 10.453], [2.338, -4.404, 10.432], [-2.288, -4.407, 10.419], [9.296, -13.192, 10.433], [4.552, -10.813, 10.651], [-0.087, -10.814, 10.65], [1.073, -6.422, 10.647], [-3.557, -6.42, 10.642], [-2.399, -2.029, 10.647], [3.401, -15.207, 10.653], [3.568, -11.69, 12.22], [4.718, -7.292, 12.162], [0.098, -7.307, 12.177], [1.267, -2.924, 12.172], [-3.355, -2.934, 12.158], [8.218, -11.718, 12.197], [3.462, -9.313, 12.18], [-1.17, -9.315, 12.197], [-0.01, -4.935, 12.209], [-4.64, -4.948, 12.219], [6.95, -13.741, 12.236], [2.321, -13.723, 12.212], [5.816, -11.086, 12.639], [1.17, -11.081, 12.611], [2.331, -6.666, 12.603], [-2.284, -6.662, 12.598], [-1.114, -2.286, 12.608], [4.667, -15.475, 12.64], [4.612, -13.102, 12.776], [5.758, -8.7, 12.85], [1.157, -8.71, 12.796], [2.319, -4.317, 12.721], [-2.312, -4.326, 12.682], [9.256, -13.115, 12.714], [1.735, -21.291, 15.172], [3.455, -17.472, 15.362], [4.688, -24.886, 15.07], [6.062, -20.905, 15.096], [7.611, -27.918, 15.232], [9.16, -24.359, 15.059], [9.866, -31.086, 15.447], [11.708, -27.216, 15.406], [3.982, -19.965, 18.964], [-0.21, -20.495, 19.012], [6.625, -23.272, 18.915], [2.402, -23.816, 18.92], [9.242, -26.532, 19.003], [5.048, -27.105, 18.946], [11.831, -29.808, 19.06], [7.646, -30.354, 19.067], [2.052, -21.401, 22.505], [3.642, -17.557, 22.505], [4.659, -24.695, 22.505], [6.249, -20.852, 22.505], [7.266, -27.99, 22.505], [8.856, -24.146, 22.505], [9.873, -31.284, 22.505], [11.463, -27.44, 22.505], [0.123, -22.865, 26.007], [1.713, -19.021, 26.007], [2.73, -26.159, 26.007], [4.32, -22.316, 26.007], [5.337, -29.454, 26.007], [6.927, -25.61, 26.007], [7.944, -32.748, 26.007], [9.534, -28.905, 26.007]]}, "structure_relaxed_by_DFT": {"cell_angstrom": [[-5.788, -4.393, 0.0], [10.428, -13.178, 0.0], [0.0, 0.0, 31.507]], "elements": ["B", "B", "B", "B", "B", "B", "Ta", "Ta", "Ta", "Ta", "Ta", "Ta", "Ta", "Ta", "Ta", "Ta", "Ta", "Ta", "B", "B", "B", "B", "B", "B", "B", "B", "B", "B", "B", "B", "Ta", "Ta", "Ta", "Ta", "Ta", "Ta", "Ta", "Ta", "Ta", "Ta", "Ta", "Ta", "B", "B", "B", "B", "B", "B", "B", "B", "B", "B", "B", "B", "Ta", "Ta", "Ta", "Ta", "Ta", "Ta", "Ta", "Ta", "Ta", "Ta", "Ta", "Ta", "B", "B", "B", "B", "B", "B", "B", "B", "B", "B", "B", "B", "Ta", "Ta", "Ta", "Ta", "Ta", "Ta", "Ta", "Ta", "Ta", "Ta", "Ta", "Ta", "B", "B", "B", "B", "B", "B", "Sr", "Sr", "Sr", "Sr", "Sr", "Sr", "Sr", "Sr", "Sr", "Sr", "Sr", "Sr", "Sr", "Sr", "Sr", "Sr", "Sr", "Sr", "Sr", "Sr", "Sr", "Sr", "Sr", "Sr", "Sr", "Sr", "Sr", "Sr", "Sr", "Sr", "Sr", "Sr"], "positions_angstrom": [[2.383, -9.247, 5.5], [3.539, -4.854, 5.5], [-1.093, -4.854, 5.5], [0.063, -0.462, 5.5], [5.859, -13.64, 5.5], [7.015, -9.247, 5.5], [5.811, -11.3, 5.654], [1.18, -11.3, 5.654], [2.335, -6.908, 5.654], [-2.296, -6.908, 5.654], [-1.14, -2.515, 5.654], [4.655, -15.693, 5.654], [3.514, -13.025, 6.122], [4.67, -8.632, 6.122], [0.038, -8.632, 6.122], [1.194, -4.24, 6.122], [-3.438, -4.24, 6.122], [8.146, -13.025, 6.122], [3.42, -10.647, 6.036], [4.576, -6.254, 6.036], [-0.056, -6.254, 6.036], [1.1, -1.862, 6.036], [6.896, -15.04, 6.036], [8.052, -10.647, 6.036], [2.406, -11.541, 7.627], [3.562, -7.149, 7.627], [-1.07, -7.149, 7.627], [0.086, -2.756, 7.627], [5.882, -15.934, 7.627], [7.038, -11.541, 7.627], [2.301, -9.162, 7.821], [3.457, -4.769, 7.821], [-1.175, -4.769, 7.821], [-0.019, -0.377, 7.821], [5.777, -13.555, 7.821], [6.933, -9.162, 7.821], [4.656, -10.916, 8.265], [0.024, -10.916, 8.265], [1.18, -6.524, 8.265], [-3.451, -6.524, 8.265], [-2.296, -2.131, 8.265], [3.5, -15.309, 8.265], [3.386, -12.93, 8.452], [4.542, -8.538, 8.452], [-0.09, -8.538, 8.452], [1.066, -4.145, 8.452], [-3.566, -4.145, 8.452], [8.018, -12.93, 8.452], [3.558, -9.426, 9.833], [-1.074, -9.426, 9.829], [0.084, -5.034, 9.833], [-4.546, -5.033, 9.843], [7.037, -13.818, 9.856], [2.403, -13.819, 9.85], [2.29, -11.435, 10.034], [3.442, -7.043, 10.027], [-1.187, -7.046, 10.028], [-0.026, -2.652, 10.032], [5.77, -15.828, 10.042], [6.923, -11.434, 10.045], [4.646, -13.179, 10.462], [5.798, -8.785, 10.465], [1.165, -8.786, 10.45], [2.325, -4.393, 10.441], [-2.3, -4.394, 10.435], [9.284, -13.18, 10.442], [4.541, -10.805, 10.643], [-0.095, -10.808, 10.639], [1.068, -6.418, 10.641], [-3.559, -6.416, 10.647], [-2.406, -2.022, 10.656], [3.39, -15.198, 10.651], [3.532, -11.69, 12.24], [4.69, -7.304, 12.2], [0.063, -7.323, 12.193], [1.227, -2.938, 12.193], [-3.396, -2.939, 12.207], [8.176, -11.711, 12.245], [3.447, -9.32, 12.157], [-1.185, -9.33, 12.154], [-0.026, -4.949, 12.164], [-4.659, -4.951, 12.185], [6.925, -13.732, 12.208], [2.299, -13.721, 12.192], [5.78, -11.062, 12.634], [1.142, -11.063, 12.605], [2.3, -6.664, 12.601], [-2.322, -6.659, 12.62], [-1.154, -2.269, 12.641], [4.638, -15.455, 12.648], [4.588, -13.093, 12.79], [5.733, -8.693, 12.826], [1.122, -8.723, 12.79], [2.288, -4.333, 12.748], [-2.341, -4.335, 12.711], [9.232, -13.113, 12.715], [1.638, -21.3, 15.242], [3.416, -17.45, 15.418], [4.649, -24.897, 15.1], [5.951, -20.895, 15.142], [7.58, -27.942, 15.245], [9.123, -24.347, 15.102], [9.892, -31.106, 15.516], [11.693, -27.226, 15.418], [3.986, -19.96, 18.902], [-0.207, -20.485, 18.986], [6.656, -23.296, 18.813], [2.418, -23.818, 18.822], [9.255, -26.554, 18.968], [5.071, -27.133, 18.883], [11.836, -29.798, 19.051], [7.648, -30.357, 19.048], [2.04, -21.393, 22.487], [3.63, -17.55, 22.487], [4.647, -24.688, 22.487], [6.237, -20.844, 22.487], [7.254, -27.982, 22.487], [8.844, -24.139, 22.487], [9.861, -31.277, 22.487], [11.451, -27.433, 22.487], [0.111, -22.858, 25.989], [1.701, -19.014, 25.989], [2.718, -26.152, 25.989], [4.308, -22.308, 25.989], [5.325, -29.446, 25.989], [6.915, -25.603, 25.989], [7.932, -32.741, 25.989], [9.522, -28.897, 25.989]]}, "work_of_adhesion_is_capped": "The calculated work to part is larger than the metal's own work of cohesion, so the work of adhesion is the latter. The work to part is the interface's, and a margin of under about 0.1 J/m² doesn't settle which would break first.", "run_times": ["search of a film's placings with PET-MAD (128 atoms): 151 s on 16 vCPUs (AMD EPYC).", "r²SCAN+rVV10 relaxation of a slab, 5 runs (32 to 128 atoms): 62 to 302 s each on 16 vCPUs (Intel Xeon)."]}